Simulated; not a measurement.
{"formula": "TiPd3Zn2", "space_group": "P4/mmm", "property": "Bader charges", "method": {"name": "r²SCAN, with Bader's analysis of the density", "program": "our DFT code", "known_error": "In our tests on over 100 crystals, our DFT code's and VASP's mean charges of an element differed by 0.01 e in the median, and by about 0.3 e at most, in perchlorates, where our DFT code's match a calculation with all the electrons."}, "notes": ["Sites are numbered by element in the order of the structure's list, and are given only where an element's atoms differ by 0.05 e or more.", "A Bader charge is not an oxidation state: in a salt it's usually smaller, and in an alloy it also counts how the atoms share the space.", "Our own script averages the atoms' charges, and gives any maximum of the density on a bond between two like atoms of a non-metal or metalloid to those atoms.", "Electrons between the atoms, as in an electride, count as an atom's unless the density has a maximum there.", "The remaining notes are on the crystal's structure and ground state.", "r²SCAN can give a metal moments that are too large, or that the real one lacks, and can choose the wrong order."], "caution": "The crystal's structure or ground state is in some doubt; see the notes after the results.", "values": {"mean_charges_e": {"Ti": 1.34, "Pd": -0.74, "Zn": 0.44}, "charges_of_unlike_sites_e": {"Pd1": -0.47, "Pd2": -0.88}, "mean_basin_volumes_Å3": {"Ti": 10.6, "Pd": 17.8, "Zn": 11.3}}, "structure": {"cell": {"a": 2.879, "c": 10.441}, "sites": [["Ti", "1a", 0, 0, 0], ["Pd", "1d", 0.5, 0.5, 0.5], ["Pd", "2h", 0.5, 0.5, 0.1788], ["Zn", "2g", 0, 0, 0.34]], "relaxed_in": "r²SCAN", "starting_structure": "a calculated one from the Alexandria database"}, "ground_state": {"method": "r²SCAN", "program": "our DFT code", "energy_above_hull_meV_per_atom": 25, "magnetic_order": "ferromagnetic", "kind_of_order_is_decided_in_this_method": false}, "notes_on_the_results": {"notes": ["The remaining notes are on the crystal's structure and ground state.", "The magnetic order is undecided, since the lowest states are too close to rank with confidence."]}, "run_times": {"this_property": ["Our DFT code, r²SCAN single point with Bader charges (6 atoms, 1,152 k-points, spin-polarised): 82 s on 4 vCPUs (Intel Xeon)."]}}